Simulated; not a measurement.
{"formula": "Na3Li3V2F12", "space_group": "R-3c", "property": "magnetic ground state among collinear orders", "method": {"name": "r²SCAN+U (U = 1 eV on V)", "program": "dft", "known_error": "On oxides and halides with a U in our tests, it told rightly whether a magnet has a net moment or is an antiferromagnet in 158 of 184, missed measured ordered moments by 0.3 μB on average, and gave an order to 10 of 11 that really have none. Its competing phases and elements may have used any of our builds. Put on one zero, their energies agreed within 0.13 meV per atom in nine of ten, but about one magnetic run in fifty ended in another state."}, "notes": ["The moments are spins alone, and a site's is that within a sphere whose radius is about 0.4 of its atom's shortest bond.", "A label such as V1 counts that element's sites, in the structure's order.", "In our tests on five chlorides and bromides, the gap in r²SCAN with a U was up to 1.5 eV too narrow. We have tested no fluoride, whose gap may be several eV too narrow.", "With a U, an order of the d orbitals can distort a crystal far more than it really does."], "caution": "Some of these results are doubtful; see the notes after them.", "values": {"magnetic_order": "ferromagnetic", "kind_of_order_is_decided_in_this_method": false, "net_moment_μB_per_formula_unit": 4.0, "magnetisation_T": 0.2, "site_moments_μB": {"V1": 1.54, "V2": 1.54}}, "structure": {"cell": {"a": 17.412, "c": 10.673}, "sites": [["Na", "18e", 0.1249, 0, 0.25], ["Na", "18e", 0.6238, 0, 0.25], ["Li", "36f", 0.0418, 0.2083, 0.5835], ["V", "6b", 0, 0, 0], ["V", "18d", 0.5, 0, 0], ["F", "36f", 0.0049, 0.0908, 0.6113], ["F", "36f", 0.0421, 0.2811, 0.8773], ["F", "36f", 0.0624, 0.2411, 0.4178], ["F", "36f", 0.0712, 0.5251, 0.8485]], "relaxed_in": "r²SCAN+U (U = 1 eV on V)", "starting_structure": "a calculated one from the Materials Project"}, "ground_state": {"method": "r²SCAN+U", "program": "dft", "energy_above_hull_meV_per_atom": 0}, "notes_on_the_results": {"notes": ["The lowest orders that were compared lie within 1 meV per magnetic atom of each other, so in this method the crystal would order only below about 10 K, if at all, unless other pairs of spins couple more strongly.", "The crystal's structure is within 0.1 Å of space group Ia-3d.", "The crystal's relaxation began in space group Ia-3d with 80 atoms in the primitive cell, and didn't keep that symmetry.", "The magnetic order is undecided, since the lowest states are too close to rank with confidence. One of them has a net moment of 3.0 μB per formula unit, and the values are for another.", "This is the lowest state found from 35 collinear starts. With the full k-points, and relaxed only where that promised a gain, the best other state, in which the share of pairs that are opposed is half of V1–V2 at 5.33 Å and none of V2–V2 at 5.33 Å, lies within 0.1 meV per V of it.", "The electrons with a U may settle in several states, and this is the lowest that a search found in this cell. The orbitals with a U have less symmetry than the starting structure, and the atoms were free to follow."]}}